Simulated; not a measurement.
{"formula": "GdErH2I4", "space_group": "P-6m2", "property": "relaxed structure and formation energy", "method": {"name": "r²SCAN+rVV10", "program": "our DFT code", "known_error": "On layered crystals in our tests, it missed measured formation enthalpies by 0.08 eV per atom and volumes by 1.9% on average. Its competing phases and elements may have used any of our builds. Put on one zero, their energies agreed within 0.13 meV per atom in nine of ten, but about one magnetic run in fifty ended in another state."}, "notes": ["A learned potential took the relaxation's first steps, and DFT finished it. No distortion of lower symmetry was looked for, except any that an order of spins or orbitals brings, so the crystal may be unstable against one.", "The hull is built from a list of measured and predicted phases of these elements, in the same method. Most of those were relaxed by a learned potential and then loosely by DFT, which in a few left the potential's cell as it was.", "The formation energy leaves out zero-point energy, which matters with so much hydrogen.", "A label such as H1 counts that element's sites, in the structure's order.", "Our list of phases has no other structure of this formula, so none was compared.", "Er is calculated as trivalent, with its 4f electrons held in the core, so their moment and levels are left out. Its PAW file is pslibrary's, regenerated with an added f projector that was set by agreement with VASP.", "Holding 4f in the core leaves false steps in formation energy from one lanthanide to the next. The energy above the hull mostly cancels these steps. A frozen 4f shell overstates the lanthanides' contraction. In our r²SCAN tests against measured cells, insulators' volumes were typically 2% too large with Pr or Nd and 1 to 2% too small with Dy to Tm, against 0.5% too large with Y, La or Lu.", "The gap in r²SCAN+rVV10 is usually too narrow, but the 4f levels that are left out, above all Pr's and Tb's, can really lie inside a wide gap, and make the real one narrower still.", "r²SCAN+rVV10 can choose the wrong magnetic order, or give one to a crystal that really has none."], "values": {"formation_energy_eV_per_atom": -1.378, "energy_above_hull_meV_per_atom": 1, "band_gap_eV": 2.67, "gap_is_direct": false, "least_direct_gap_eV": 2.68, "density_g_per_cm3": 6.55, "volume_Å3_per_atom": 26.42, "magnetic_order_without_the_4f_moments_of_Er": "antiferromagnetic", "kind_of_order_is_decided_in_this_method": true, "net_moment_without_the_4f_moments_of_Er_μB_per_formula_unit": 0.0, "dimensions_of_bonding": 2, "is_polar": false, "nearest_neighbours_Å": {"Er–H": 2.3, "Gd–H": 2.3, "Er–I": 3.1, "Gd–I": 3.14}, "neighbours": {"Gd": "3 H at 2.30 Å and 6 I at 3.14 Å [GdH₃I₆ tricapped trigonal prism]", "Er": "3 H at 2.30 Å and 6 I at 3.10 Å", "H1": "3 Gd at 2.30 Å", "H2": "3 Er at 2.30 Å", "I1": "3 Er at 3.10 Å", "I2": "3 Gd at 3.14 Å"}, "shortest_distances_of_other_pairs_Å": {"Gd–Gd": 3.98, "Er–Er": 3.98}, "lowest_mixture_of_other_formulas": [{"formula": "ErHI2", "space_group": "P6_3/mmc", "share_of_atoms": 0.5, "formation_energy_eV_per_atom": -1.371, "structure_is_from": "OQMD"}, {"formula": "GdHI2", "space_group": "P6_3/mmc", "share_of_atoms": 0.5, "formation_energy_eV_per_atom": -1.388, "structure_is_from": "OQMD"}], "energy_above_that_mixture_meV_per_atom": 1}, "structure": {"cell": {"a": 3.978, "c": 15.422}, "sites": [["Gd", "1a", 0, 0, 0], ["Er", "1b", 0, 0, 0.5], ["H", "1c", "1/3", "2/3", 0], ["H", "1f", "2/3", "1/3", 0.5], ["I", "2h", "1/3", "2/3", 0.3653], ["I", "2i", "2/3", "1/3", 0.1385]], "relaxed_in": "r²SCAN+rVV10", "before_relaxation": {"source": "a calculated one from the Open Quantum Materials Database", "space_group": "P-6m2", "cell": {"a": 3.993, "c": 16.565}, "sites": [["Gd", "1a", 0, 0, 0], ["Er", "1b", 0, 0, 0.5], ["H", "1c", "1/3", "2/3", 0], ["H", "1f", "2/3", "1/3", 0.5], ["I", "2h", "1/3", "2/3", 0.374], ["I", "2i", "2/3", "1/3", 0.1293]]}}, "notes_on_the_results": {"notes": ["Through its 3 H and 6 I, Gd shares faces with 6 Gd. Through its 3 H and 6 I, Er shares faces with 6 Er.", "The strongest bonds, judged by their lengths, form layers, and the shortest contact between those is I–I at 4.18 Å.", "The formation energy is relative to ferromagnetic hcp Gd, hcp Er (taken without spin, though weak 5d moments would lower that metal by about 20 meV per atom in r²SCAN with 4f frozen), H₂ molecules and solid I₂.", "Its gap is called direct or indirect in the zone of the magnetic cell, which is 4 times as large as the crystal's primitive cell and folds its bands. The calculation leaves out spin–orbit coupling, which may narrow its gap. In our tests on 207 iodides, it took 0.2 eV off the gap in the median, and up to 0.5.", "A further run with spin–orbit coupling gave no result, since in it the electrons did not reach self-consistency."]}, "run_times": {"relaxation_and_ground_state": ["The learned potential PET-OMat, first guess at the structure, which DFT may not use (8 atoms): 12 s on 4 vCPUs (Intel Xeon).", "Our DFT code, r²SCAN+rVV10 single point, 9 runs (spin-polarised): from 9 s (8 atoms, 50 k-points, light settings) to 55 s (16 atoms, 36 k-points, light settings) on 4 vCPUs (Intel Xeon), summing to 3.2 min.", "Our DFT code, r²SCAN+rVV10 single point, 2 runs (spin-polarised, light settings): 23 s (16 atoms, 64 k-points) and 32 s (32 atoms, 24 k-points) on 16 vCPUs (Intel Xeon).", "Our DFT code, r²SCAN+rVV10 relaxation, 7 runs (spin-polarised): from 14 s (16 atoms, 24 k-points, 2 steps) to 2.3 min (32 atoms, 144 k-points, 2 steps) on 16 vCPUs, summing to 5.8 min.", "Our DFT code, r²SCAN+rVV10 relaxation (8 atoms, 72 k-points, spin-polarised, 2 steps): 18 s on 4 vCPUs (Intel Xeon).", "Our DFT code, r²SCAN+rVV10 single point with band energies, 3 runs (32 atoms, 144 k-points, spin-polarised): from 2.3 min (bands at 10 k-points) to 4.2 min (bands at 28 k-points) on 16 vCPUs (Intel Xeon), summing to 9.0 min."]}}